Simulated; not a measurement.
{"formula": "RbNaCd3O4", "space_group": "Cm", "property": "spin–orbit splittings at the band edges", "method": {"name": "r²SCAN with spin–orbit coupling", "program": "dft", "known_error": "In our tests on 11 semiconductors with no atom heavier than tellurium, r²SCAN's split-off energies were typically 5% under the measured ones (in Carrier and Wei, arXiv:cond-mat/0403409), while its gaps are usually too narrow, and its spin splittings have had only one test against measurement (Sakano et al., arXiv:1205.3005)."}, "notes": ["The bands, and so the gap, were made self-consistent with spin–orbit coupling, with no atom moved.", "The remaining notes are on the crystal's structure and ground state.", "The gap of an oxide of Zn, Cd, In or tetravalent Sn in r²SCAN is often half the real one."], "caution": "Some of these results are doubtful; see the notes after them.", "structure": {"cell": {"a": 12.974, "b": 3.678, "c": 9.089, "beta": 135.02}, "sites": [["Rb", "2a", 0, 0, 0], ["Na", "2a", 0.186, 0, 0.5529], ["Cd", "2a", 0.3842, 0, 0.2009], ["Cd", "2a", 0.6359, 0, 0.8132], ["Cd", "2a", 0.813, 0, 0.4487], ["O", "2a", 0.2432, 0, 0.8511], ["O", "2a", 0.4084, 0, 0.6403], ["O", "2a", 0.6025, 0, 0.3507], ["O", "2a", 0.773, 0, 0.1717]], "relaxed_in": "r²SCAN", "starting_structure": "a calculated one from the Materials Project"}, "values": {"r²SCAN_gap_without_the_coupling_eV": 0.87, "r²SCAN_gap_with_the_coupling_eV": 0.87, "valence_top_at": "Γ", "conduction_bottom_at": "Γ", "valence_spin_splitting_meV": 0, "valence_spin_splitting_coefficient_α_eV_Å": 0.07, "conduction_spin_splitting_meV": 0, "conduction_spin_splitting_coefficient_α_eV_Å": "under 0.05"}, "ground_state": {"method": "r²SCAN", "program": "dft", "energy_above_hull_meV_per_atom": 7, "magnetic_order": "none"}, "notes_on_the_results": {"notes": ["r²SCAN's gap with the coupling, 0.87 eV, is well under HSE06's with spin–orbit coupling, 1.78, which can make the spin splittings many times too large.", "Without the coupling, neither edge is a threefold level that lies clear of the other bands, so no split-off energy is given.", "Spins at the valence edge: the band's two branches lie within 1 meV of each other. Near Γ they part by 2αk, with a linear coefficient α of 0.07 eV Å along [0 1 0] and next to nothing across it. The spins keep mostly to one axis, along [1 0 −2]. Their component along it makes up 92% of their squared length, with each direction of k weighted by its splitting squared. Rashba's pattern makes up 74% of the spins' squared length, with the same weights.", "Spins at the conduction edge: the band's two branches lie within 1 meV of each other. Near Γ they have no splitting that is linear in k, or one with a coefficient under 0.05 eV Å. The fit gives about 0.028, which is too small to be resolved here."]}, "run_times": {"this_property": ["r²SCAN+SOC single point with band energies (9 atoms, 120 k-points, with a search for the band edges over many further k-points): 22 s on 16 vCPUs (Intel Xeon)."]}}